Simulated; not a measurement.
{"formula": "AgCuGa2Te2Se2", "space_group": "C2", "property": "relaxed structure and formation energy", "method": {"name": "r²SCAN+rVV10", "program": "dft", "known_error": "On compounds with a large volume per atom in our tests, it missed measured formation enthalpies by 0.06 eV per atom and volumes by 1.7% on average. Its competing phases and elements may have used one too. Put on one zero, their energies agreed within 0.13 meV per atom in nine of ten, but about one magnetic run in fifty ended in another state."}, "notes": ["A learned potential took the relaxation's first steps, and DFT finished it. No distortion of lower symmetry was looked for, except any that an order of spins or orbitals brings, so the crystal may be unstable against one.", "The values with spin–orbit coupling rest on a further run, with no atom moved. All the others leave it out.", "The hull is built from a list of measured and predicted phases of these elements, in the same method. Most of those were relaxed by a learned potential and then loosely by DFT, which in a few left the potential's cell as it was.", "In our tests the cohesive energies of 22 transition metals missed by 0.4 eV per atom on average, and a compound carries its elements' errors in proportion.", "A label such as Ga1 counts that element's sites, in the structure's order.", "Our list of phases has no other structure of this formula, so none was compared.", "The relaxed crystal is itself among the listed phases, one from the Materials Project.", "r²SCAN+rVV10 puts Cu's and Ag's filled d levels too high, so such a compound's gap is typically 0.6 to 1.1 eV too narrow, and can close.", "With spin–orbit coupling a gap in r²SCAN+rVV10 is usually too narrow, so it needn't be nearer the real one than the gap without."], "caution": "Some of these results are doubtful; see the notes after them.", "values": {"formation_energy_eV_per_atom": -0.397, "energy_above_hull_meV_per_atom": 34, "cohesive_energy_eV_per_atom": 3.37, "band_gap_eV": 0.6, "gap_is_direct": true, "least_direct_gap_eV": 0.6, "density_g_per_cm3": 5.86, "volume_Å3_per_atom": 25.65, "magnetic_order": "none", "formation_energy_with_spin_orbit_eV_per_atom": -0.392, "band_gap_with_spin_orbit_eV": 0.48, "least_direct_gap_with_spin_orbit_eV": 0.48, "dimensions_of_bonding": 3, "is_polar": true, "nearest_neighbours_Å": {"Ga–Se": 2.44, "Cu–Se": 2.45, "Cu–Te": 2.56, "Ag–Se": 2.62}, "neighbours": {"Ag": "2 Se at 2.62 Å and 2 Te at 2.74 Å [AgSe₂Te₂ tetrahedron, angles 103 to 119°]", "Cu": "2 Se at 2.45 Å and 2 Te at 2.56 Å [CuSe₂Te₂ tetrahedron, angles 105 to 120°]", "Ga1": "2 Se at 2.44 Å and 2 Te at 2.60 Å [GaSe₂Te₂ tetrahedron, angles 104 to 112°]", "Ga2": "2 Se at 2.47 Å and 2 Te at 2.61 Å [GaSe₂Te₂ tetrahedron, angles 106 to 116°]", "Te": "1 Cu at 2.56 Å, 2 Ga at 2.60 and 2.61 Å and 1 Ag at 2.74 Å", "Se": "2 Ga at 2.44 and 2.47 Å, 1 Cu at 2.45 Å and 1 Ag at 2.62 Å"}, "shortest_distances_of_other_pairs_Å": {"Ag–Cu": 3.91, "Ag–Ga": 4.0}, "lowest_mixture_of_other_formulas": [{"formula": "AgGaTe2", "space_group": "I-42d", "share_of_atoms": 0.5, "formation_energy_eV_per_atom": -0.301, "structure_is_from": "the Materials Project"}, {"formula": "CuGaSe2", "space_group": "I-42d", "share_of_atoms": 0.5, "formation_energy_eV_per_atom": -0.561, "structure_is_from": "the Materials Project"}], "energy_above_that_mixture_meV_per_atom": 34}, "structure": {"cell": {"a": 8.38, "b": 11.56, "c": 5.911, "beta": 134.21}, "sites": [["Ag", "2a", 0, 0, 0], ["Cu", "2b", 0, 0.7792, 0.5], ["Ga", "2a", 0, 0.5096, 0], ["Ga", "2b", 0, 0.2717, 0.5], ["Te", "4c", 0.2378, 0.6477, 0.9853], ["Se", "4c", 0.2315, 0.3855, 0.466]], "relaxed_in": "r²SCAN+rVV10", "before_relaxation": {"source": "a calculated one from the Materials Project", "space_group": "C2", "cell": {"a": 8.561, "b": 11.763, "c": 6.04, "beta": 134.61}, "sites": [["Ag", "2a", 0, 0, 0], ["Cu", "2b", 0, 0.7658, 0.5], ["Ga", "2a", 0, 0.4995, 0], ["Ga", "2b", 0, 0.2673, 0.5], ["Te", "4c", 0.2372, 0.64, 0.9893], ["Se", "4c", 0.2367, 0.3775, 0.4715]]}}, "notes_on_the_results": {"notes": ["With a gap as narrow as this crystal's, r²SCAN+rVV10 can put the wrong valley lowest, as it does in Ge.", "Through its 2 Te and 2 Se, Ag shares corners with 4 Cu and 8 Ga. Through its 2 Te and 2 Se, Cu shares corners with 4 Ag and 8 Ga. Through its 2 Te and 2 Se, each Ga shares corners with 4 Ag, 4 Cu and 4 Ga (Ga–Se/Te–Ga 110 to 111°).", "The formation energy is relative to fcc Ag, fcc Cu, α-Ga, trigonal Te and trigonal Se.", "No moments survive from a start with parallel spins.", "The band gap is direct, at Γ."]}, "run_times": {"relaxation_and_ground_state": ["r²SCAN+rVV10 single point, 3 runs (8 atoms): from 12 s (60 k-points) to 34 s (200 k-points) on 4 vCPUs (AMD EPYC), summing to 62 s.", "r²SCAN+rVV10 single point (8 atoms, 256 k-points): 13 s on 16 vCPUs (AMD EPYC).", "r²SCAN+rVV10 relaxation (8 atoms, 96 k-points, 7 steps): 15 s on 16 vCPUs (AMD EPYC).", "r²SCAN+rVV10 single point with band energies (8 atoms, 120 k-points, bands at 180 k-points): 17 s on 16 vCPUs (AMD EPYC).", "r²SCAN+rVV10 single point with band energies (8 atoms, 120 k-points, bands at 5 k-points): 21 s on 4 vCPUs (AMD EPYC).", "r²SCAN+rVV10+SOC single point with band energies, 2 runs (8 atoms, 60 k-points): 17 s (bands at 10 k-points) and 22 s (with a search for the band edges over many further k-points) on 16 vCPUs (AMD EPYC).", "Together these used 28 vCPU-minutes."]}}